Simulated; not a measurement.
{"formula": "La2YCu2", "space_group": "P4/mbm", "property": "relaxed structure and formation energy", "method": {"name": "r²SCAN", "program": "dft", "known_error": "On alloys and other crystals with few anions or none in our tests, it missed measured formation enthalpies by 0.05 eV per atom and volumes by 1.5% on average. Its competing phases and elements may have used any of our builds. Put on one zero, their energies agreed within 0.13 meV per atom in nine of ten, but about one magnetic run in fifty ended in another state."}, "notes": ["DFT took every step of the relaxation. No distortion of lower symmetry was looked for, except any that an order of spins or orbitals brings, so the crystal may be unstable against one.", "The hull is built from a list of measured and predicted phases of these elements, in the same method. Most of those were relaxed by a learned potential and then loosely by DFT, which in a few left the potential's cell as it was.", "In our tests the cohesive energies of 22 transition metals missed by 0.4 eV per atom on average, and a compound carries its elements' errors in proportion.", "The states at the Fermi level are averaged over about 0.1 eV.", "The formation energy is relative to double hcp La, hcp Y (ferromagnetic in r²SCAN, unlike the real metal; the moments lower that metal by about 40 meV per Y atom) and fcc Cu.", "Our list of phases has no other structure of this formula, so none was compared."], "caution": "Some of these results are doubtful; see the notes after them.", "structure": {"cell": {"a": 8.196, "c": 3.88}, "sites": [["La", "4g", 0.1664, 0.6664, 0], ["Y", "2b", 0, 0, 0.5], ["Cu", "4h", 0.3792, 0.8792, 0.5]], "relaxed_in": "r²SCAN", "before_relaxation": {"source": "a calculated one from the Alexandria database", "space_group": "P4/mbm", "cell": {"a": 8.204, "c": 3.886}, "sites": [["La", "4g", 0.1683, 0.6683, 0], ["Y", "2b", 0, 0, 0.5], ["Cu", "4h", 0.3791, 0.8791, 0.5]]}}, "values": {"formation_energy_eV_per_atom": -0.088, "energy_above_hull_meV_per_atom": 78, "cohesive_energy_eV_per_atom": 4.04, "band_gap_eV": 0.0, "states_at_fermi_level_per_eV_per_atom": 0.98, "unenhanced_sommerfeld_coefficient_mJ_per_K2_per_mol_of_atoms": 2.32, "density_g_per_cm3": 6.29, "volume_Å3_per_atom": 26.06, "magnetic_order": "none", "dimensions_of_bonding": 3, "is_polar": false, "nearest_neighbours_Å": {"Cu–Cu": 2.8, "La–Cu": 3.07, "Y–Cu": 3.26}, "neighbours": {"La": "6 Cu (4 at 3.07 and 2 at 3.14 Å), 4 Y at 3.62 Å and 3 La (1 at 3.86 and 2 at 3.88 Å)", "Y": "4 Cu at 3.26 Å, 8 La at 3.62 Å and 2 Y at 3.88 Å", "Cu": "1 Cu at 2.80 Å, 6 La (4 at 3.07 and 2 at 3.14 Å) and 2 Y at 3.26 Å"}, "lowest_mixture_of_other_formulas": [{"formula": "La2Cu", "space_group": "Pnma", "share_of_atoms": 0.6, "formation_energy_eV_per_atom": -0.115, "structure_is_by_analogy": true}, {"formula": "YCu", "space_group": "Pnma", "share_of_atoms": 0.4, "formation_energy_eV_per_atom": -0.242, "structure_is_from": "the Materials Project"}], "energy_above_that_mixture_meV_per_atom": 78}, "notes_on_the_results": {"notes": ["Started from a learned potential's guess instead, DFT relaxes the crystal into another form, which isn't clearly lower.", "No lower state came from starting with parallel or opposed spins."]}, "run_times": {"relaxation_and_ground_state": ["The learned potential PET-MAD, first guess at the structure, which DFT may not use (10 atoms): 14 s on 4 vCPUs (AMD EPYC).", "r²SCAN single point, 19 runs (10 atoms): from 11 s (128 k-points, light settings) to 54 s (128 k-points, spin-polarised, light settings) on 4 vCPUs (AMD EPYC), summing to 7.2 min.", "r²SCAN single point, 14 runs (spin-polarised, light settings): from 7 s to 47 s (both of those: 10 atoms, 126 k-points) on 16 vCPUs (AMD EPYC), summing to 5.0 min.", "r²SCAN relaxation, 5 runs (10 atoms): from 9 s (144 k-points, 4 steps) to 12 s (160 k-points, 5 steps) on 16 vCPUs (AMD EPYC), summing to 54 s.", "r²SCAN single point with band energies (10 atoms, 160 k-points, bands at 109 k-points): 12 s on 16 vCPUs (AMD EPYC).", "Together these used 2.1 vCPU-hours."]}}